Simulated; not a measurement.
{"fragment": "SiF3I", "formula": "SiF3I", "face": "Mo₃Si(110)", "about": "Part of a network of reactions for the thermal atomic layer deposition of Mo3Si on itself. The slab was cut from the crystal at rev-vdW-DF2's lattice (a = 4.891 Å), and is 6.7 Å thick, with its lowest 44% of atoms held and Si outermost. In rev-vdW-DF2 it had the lowest surface energy of 15 endings of 5 low-index faces that aren't polar, each in its smallest cell, at chemical potentials midway between those of the film's equilibria with its two neighbouring solids. In rev-vdW-DF2's tests of this slab with Cl, CO and an adatom, a finer k-mesh than the energies' moved an energy of adsorption by up to 0.008 eV (0.5%), a wider cell (where the site was the same) by 0.005 eV (0.3%), and more held layers by 0.05 eV (3.1%), where the percentages are of those energies' mean size.", "method": "Plane-wave PAW DFT. rev-vdW-DF2 made the structures and vibrations, from starts that learned potentials proposed, and r²SCAN+rVV10, optB88-vdW and RPBE are single points on those structures. optB88-vdW is close kin to rev-vdW-DF2, so their agreement shows little, and RPBE has no dispersion, so it binds large fragments too weakly. A star marks what is adsorbed. Each fragment is alone in its cell on a clean face, where a film that grows is crowded and rough. Energies are electronic, with no zero-point energy unless they say so. The slab is Mo48Si24, with its lowest 32 atoms held, in a cell of 1.35 nm² by 25 Å, with a dipole correction. Its k-mesh is 2×2 shifted for structures and 3×3 shifted for energies, which are extrapolated from a Gaussian smearing of 0.2 eV. Each energy had a search for lower electronic states. rev-vdW-DF2's also tested for a magnet, and the other methods have spin only where it found one. Free molecules and solids were relaxed in rev-vdW-DF2 too, in cells and meshes of their own, and each method has one cutoff for them and the slab. Atoms count as bonded within 1.22 times the sum of their covalent radii plus 0.1 Å, and hollows of different stacking aren't told apart. Wavenumbers are with the slab held still, so by the reduced mass the stretch of a bond to one of its atoms is too low, by up to about half where that atom is much the lighter.", "search": "The learned potential PET-MAD relaxed 112 starts, which were made by bringing the free molecule down onto the face, so a form that lies behind a barrier isn't among them. It then tried 96 changes to the lowest. Another learned potential relaxed 144 more starts. DFT relaxed 5 of the proposed structures.", "known_errors": ["Against 9 binding energies of H, O and small molecules on Ru, Rh and Ir, derived from measurements, the mean absolute error was 0.33 eV (29% of the mean size) in rev-vdW-DF2, 0.49 (43%) in r²SCAN+rVV10, 0.33 (29%) in optB88-vdW and 0.29 (25%) in RPBE. In rev-vdW-DF2, all of them were too strong. RPBE's error is mostly that of NH₃ and two alkanes, which it binds too weakly or not at all. In rev-vdW-DF2, 7 differences between them of over 0.2 eV (0.61 on average) were 25% off, and 100% had the right sign. So rev-vdW-DF2 missed our pass mark (0.2 eV and 25%, with differences under 50% off and 85% right in sign). Trends between faces are barely tested. No measured case had a halogen, a precursor or a large ligand, or was on Mo or a compound.", "A random 75 early fragments were searched again, about three times as hard and from another seed. In rev-vdW-DF2 that found a state over 0.1 eV lower (3% of a mean formation energy) in 6 of them, by at most 0.8 eV. The larger ones among them had had about 50 to 65 starts on PET-MAD, where later ones have 112."], "adsorption_energy_eV": {"reaction": "SiF3I(g) → SiF3I*", "rev-vdW-DF2": -0.49, "r²SCAN+rVV10": -0.53, "optB88-vdW": -0.55, "RPBE": 0.18, "range": "0.73 eV, 167% of their mean size (0.06 eV without RPBE)", "signs": "differ, but only by RPBE's"}, "formation_energy_eV": {"reaction": "3 HF(g) + SiH4(g) + HI(g) → SiF3I* + 4 H2(g)", "rev-vdW-DF2": -4.92, "r²SCAN+rVV10": -5.26, "optB88-vdW": -5.15, "RPBE": -3.8, "range": "1.46 eV, 31% of their mean size (0.34 eV without RPBE)", "signs": "agree"}, "desorption": {"about": "Whole, by detailed balance with an ideal gas, assuming that every collision sticks with no barrier, on 15 sites a nm². It may react sooner. The adsorbate's atoms vibrate harmonically on a rigid slab, with imaginary modes and those under 50 cm⁻¹ raised to that, which understates the entropy of what is loosely bound.", "°C": [200, 300, 400], "rev-vdW-DF2_zero_point_change_on_adsorbing_eV": 0.01, "free_energy_of_adsorption_at_10_Pa_eV": {"rev-vdW-DF2": [0.73, 0.97, 1.2], "r²SCAN+rVV10": [0.69, 0.93, 1.17], "optB88-vdW": [0.67, 0.91, 1.15]}, "log10_rate_constant_per_s": {"rev-vdW-DF2": [11.5, 12.2, 12.7], "r²SCAN+rVV10": [11.1, 11.9, 12.4], "optB88-vdW": [10.9, 11.7, 12.2], "range": [0.6, 0.5, 0.5]}, "unbound_at_this_structure_or_too_weakly_bound_for_a_rate_in": ["RPBE"]}, "in_rev-vdW-DF2": {"bonded": "I to 1 Mo", "bonds_to_the_slab_Å": {"I5–Mo(s)": [3.01]}, "own_bonds_Å": {"F1–Si2": 1.58, "Si2–F3": 1.58, "Si2–F4": 1.58, "Si2–I5": 2.46}, "bader_charge_e": -0.02, "bader_charges_e": {"F1": -0.85, "Si2": 2.92, "F3": -0.84, "F4": -0.85, "I5": -0.4}, "work_function_eV": {"clean": 4.7, "with_it": 4.57}, "d_band_centre_of_the_bonded_atoms_when_clean_eV": -0.28, "largest_move_of_a_slab_atom_Å": 0.11, "wavenumbers_cm-1": "16 28 32 42 48 63 155 160 201 290 303 430 795 941 942", "poses_and_their_eV_above_it_on_the_structures_mesh": [["I to 1 Mo", 0.0], ["I to 1 Mo", 0.04]], "structure_Å": "F1 0.00 0.00 3.00; Si2 0.49 1.41 3.54; F3 0.23 1.46 5.10; F4 2.05 1.53 3.31; I5 -0.77 3.23 2.49; Mo(s) -0.90 2.71 -0.48"}, "run_times": ["a search for a fragment's poses with the learned potential PET-MAD (77 atoms): 418 s on 16 vCPUs (AMD EPYC).", "relaxations with a learned potential, and not DFT (77 atoms): 16 s on one shared H100.", "rev-vdW-DF2 relaxation of a slab, 6 runs (72 to 77 atoms): 31 to 603 s each on 16 vCPUs (AMD EPYC, Intel Xeon).", "rev-vdW-DF2 single point on a slab, with a search for lower electronic states, 3 runs (72 to 77 atoms): 15 to 268 s each on 16 vCPUs (AMD EPYC).", "r²SCAN+rVV10 single point on a slab, with a search for lower electronic states, 2 runs (72 to 77 atoms): 108 to 634 s each on 16 vCPUs (AMD EPYC, Intel Xeon).", "optB88-vdW single point on a slab, with a search for lower electronic states, 2 runs (72 to 77 atoms): 43 to 56 s each on 16 vCPUs (AMD EPYC).", "RPBE single point on a slab, with a search for lower electronic states, 2 runs (72 to 77 atoms): 35 to 78 s each on 16 vCPUs (AMD EPYC, Intel Xeon).", "rev-vdW-DF2 force constants of an adsorbate by finite differences in the DFT code (77 atoms): 925 s on 16 vCPUs (Intel Xeon)."]}